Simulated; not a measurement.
{"formula": "LiCa3Si2N5", "space_group": "C2/c", "property": "refractive index and optical absorption", "method": {"name": "r²SCAN by independent particles, moved to HSE06's gap, without excitons, local fields, phonons or spin–orbit coupling", "program": "dft", "known_error": "In our tests on 54 crystals with direct gaps over 1.2 eV, it missed the refractive index measured below the gap by 3% on average, while Abbe numbers were about a quarter too high, and absorption near the edge was often only half the measured."}, "notes": ["The onsets share the error of HSE06's gap. In our tests on 150 semiconductors to which it gave 1 to 4 eV, HSE06 missed the measured gap by 0.3 eV on average, and was up to about 1 eV too narrow in ionic ones.", "Coordinates of k are in the reciprocal axes of the conventional cell.", "The remaining notes are on the crystal's structure and ground state.", "The gap in r²SCAN is typically 20 to 30% too narrow, by our tests."], "structure": {"cell": {"a": 5.144, "b": 20.377, "c": 10.343, "beta": 91.19}, "sites": [["Li", "4e", 0, 0.1274, 0.25], ["Li", "4e", 0, 0.656, 0.25], ["Ca", "8f", 0.2456, 0.2851, 0.1455], ["Ca", "8f", 0.246, 0.0899, 0.6441], ["Ca", "8f", 0.2488, 0.4811, 0.632], ["Si", "8f", 0.1902, 0.1966, 0.452], ["Si", "8f", 0.2029, 0.3952, 0.9618], ["N", "8f", 0.1265, 0.3717, 0.5771], ["N", "8f", 0.1282, 0.1763, 0.088], ["N", "8f", 0.2281, 0.2259, 0.6163], ["N", "8f", 0.2335, 0.033, 0.1223], ["N", "8f", 0.2354, 0.4021, 0.13]], "relaxed_in": "r²SCAN", "starting_structure": "a calculated one from the Materials Project"}, "values": {"refractive_index_at_long_wavelengths": 2.11, "electronic_permittivity": 4.46, "refractive_index_at_589_nm": 2.17, "refractive_index_at_589_nm_by_polarisation": {"at 9° from a": 2.12, "along b": 2.2, "nearly perpendicular to the ab plane": 2.2}, "birefringence_at_long_wavelengths": 0.065, "birefringence_at_589_nm": 0.078, "abbe_number": 24, "onset_of_direct_absorption_at_1_per_μm_eV": 3.89, "onset_above_band_gap_eV": 0.23, "onset_of_direct_absorption_at_10_per_μm_eV": 4.33, "direct_absorption_at_589_nm_per_μm": 0, "efficiency_of_an_ideal_solar_cell_0.5_μm_thick_by_direct_absorption_percent": 0.3}, "ground_state": {"method": "r²SCAN", "program": "dft", "energy_above_hull_meV_per_atom": 0, "magnetic_order": "none"}, "notes_on_the_results": {"notes": ["Every transition is moved up by 0.80 eV, which makes the least direct gap 3.67 eV, as in HSE06. That is also its band gap, to within 0.02 eV.", "The transition across r²SCAN's least direct gap, at a point near k = (0, 0.69, 0), is weak: its Kane energy 2|p|²/m is 0.18 eV, as a mean over polarisations. The first transition at that point whose mean Kane energy is 1 eV or more lies 0.26 eV higher.", "Some polarisation reaches 1 per μm at 3.70 eV, and at 4.15 eV all of them do, a spread of 0.45 eV. The first polarisation lies at 28° from a and the last along b, 90° apart.", "Up to 11 eV, the mean ε₂, smoothed by 0.1 eV, has a peak of 5.3 at 7.7 eV."]}, "run_times": {"this_property": ["HSE06 single point with band energies (44 atoms, 20 k-points, bands at 5 k-points): 45 s on 32 vCPUs (AMD EPYC).", "r²SCAN single point with independent-particle optics (44 atoms, 45 k-points, 313 bands, k·p interpolation between the k-points): 78 s on 16 vCPUs (AMD EPYC).", "r²SCAN single point with independent-particle optics (44 atoms, 45 k-points, 1 k-point for the optics, 126 empty bands): 27 s on 16 vCPUs (AMD EPYC).", "Together these used 52 vCPU-minutes."]}}